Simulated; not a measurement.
{"film": "amorphous La₂Si₂O₇", "guest": "Ir", "method": "Plane-wave PAW DFT in our DFT code, at Γ, in fixed periodic cells with one added atom of the guest. Many starts were proposed by a learned potential, and r²SCAN found every structure here, with a cutoff of 330 eV, coarse grids and a held total spin. Energies are single points at those structures, with a free spin and the program's search for lower electronic states, in r²SCAN, r²SCAN+rVV10 and PBEsol at 570 eV, and in HSE06 and DD-PBE0 at 510 eV. (The cutoffs are smooth, and the program's warnings quote their upper ends, 10% higher.) Another method may prefer another site, spin or path than r²SCAN's. DD-PBE0 is PBE0 with 1/ε∞ of exact exchange, here 0.31. A full shell with a wide gap was tested for a magnetic state only in r²SCAN. There is no spin–orbit coupling, and no thermal or zero-point term. A cell's highest filled and lowest empty Kohn–Sham levels are given where they lie at the guest, shifted for its images, which can put them outside the gap.", "cells": "The film is modelled by 6 periodic cells, with no surface, which were chosen from 8 for a low energy, a wide gap and few dangling bonds. First the learned potential PET-MAD-S 1.6 quenched them from the melt at a median rate of about 70 K/ps, with springs to keep hot anions from pairing. r²SCAN, in an earlier build of our DFT code, then aged each by keeping whichever of over 100 local disturbances lowered it, and r²SCAN+rVV10 relaxed it to zero stress. This record uses 2 of them.", "check_against_measurements": "We found no measured energy of solution or charge level to check these against. Ten ions' bonds in silica, two silicate glasses and As₂Se₃ were a mean of 3.7% from those in X-ray absorption, and mostly too long, which missed our mark of 3%. The measured ions have compensating charges nearby, which these lack, and six are in a glass of another composition.", "known_errors": "Cells scatter by a median 0.14 eV, and in 10 trials another seed's first search moved the stablest energy by a mean of 0.15 eV (each about 6% of a typical one), and at worst by 0.65 eV. In cells four times as large, 9 energies at charge +1 moved by a mean of 0.02 eV (about 1%), 16 at +2 by 0.10 eV (2%), and 10 at higher charges by 0.25 eV (5%), and at worst by 0.53 eV. About a tenth of charged sites have a potential that is centred away from the guest, and can be further off. VASP's r²SCAN, at the same structures, differed from 21 energies of solution by a mean of 0.04 eV (1.5%). A search twice as hard found a site over 0.1 eV lower for 16 of 81 charges, and ended that much higher for 3. Real films have rarer and deeper sites, and other defects, than a few small cells do, and their density may differ.", "film_alone": {"atoms_in_a_cell": {"La": 20, "O": 70, "Si": 20}, "density_g_per_cm3": 4.71, "r²SCAN_permittivity_at_Γ_as_a_median_of_three_cells": {"static": 13.55, "optical": 3.24}, "gap_at_Γ_eV": {"r²SCAN": 4.78, "r²SCAN+rVV10": 4.72, "PBEsol": 4.19, "HSE06": 6.01, "DD-PBE0": 7.32}}, "definitions": "An energy of solution is that of moving one atom from its own crystal (fcc Ir, relaxed in each semilocal method on a dense mesh), or from the vacuum, to the lowest site found in a cell. Any electrons go to or from the middle of that method's gap. A real contact sets another Fermi level, and each eV higher adds the charge × 1 eV, so a negative energy needn't mean that the metal dissolves. A charge is the whole cell's, and needn't be the guest's oxidation state. Its images are corrected by Kumagai and Oba's scheme. Charges from −1 to +3 were tried. A learned potential relaxed over 100 starts in a cell, in its voids and its bonds, and at each charge r²SCAN relaxed the lowest few and some others. In cell 1 r²SCAN also started from low sites found there for W, Mg and Mo. In cell 2 r²SCAN also started from low sites found there for Fe and Au. The guest replaces no atom, so a slow reaction with the film could end lower. A charge has values only if r²SCAN leaves no loose electron, hole or spin in the film in at least half of the cells, though the film's own bonds may take up or give a pair of electrons. A level under 0 or over the gap lies in a band. Two of the film's atoms count as bonded up to 0.33 Å over their covalent radii's sum, unless both are Si, Ge, B or P and they share two or more N, O or C neighbours. A bond is listed as broken or made only if their distance also changes by over 0.5 Å, and a metal's contacts with metals, Si or Ge aren't listed.", "stablest_charge_at_mid-gap": {"r²SCAN": "+2", "r²SCAN+rVV10": "+2", "PBEsol": "+1", "HSE06": "+2", "DD-PBE0": "+2"}, "its_mean_energy_of_solution_eV": {"from_its_crystal": {"r²SCAN": 2.52, "r²SCAN+rVV10": 2.41, "PBEsol": 2.82}, "from_the_free_atom": {"r²SCAN": -4.58, "r²SCAN+rVV10": -5.17, "PBEsol": -5.56, "HSE06": -4.22, "DD-PBE0": -4.32}}, "references'_moments_μB": {"the_free_atom": 3.0}, "mean_charge_levels_over_the_valence_edge_eV": {"r²SCAN": {"+3/+2": 1.87, "+2/+1": 2.46, "+1/0": 2.68, "0/−1": 3.12}, "r²SCAN+rVV10": {"+3/+2": 1.87, "+2/+1": 2.45, "+1/0": 2.68, "0/−1": 3.11}, "PBEsol": {"+3/+2": 1.64, "+2/+1": 2.04, "+1/0": 2.34, "0/−1": 2.61}, "HSE06": {"+3/+2": 2.55, "+2/+1": 3.2, "+1/0": 3.47, "0/−1": 3.98}, "DD-PBE0": {"+3/+2": 3.28, "+2/+1": 3.94, "+1/0": 4.25, "0/−1": 4.83}}, "methods_agree_on": {"the_stablest_charge": false, "the_sign_from_its_crystal": true, "the_sign_from_the_free_atom": true}, "by_charge": {"−1": {"mean_from_its_crystal_eV": {"r²SCAN": 3.61, "r²SCAN+rVV10": 3.57, "PBEsol": 3.58}, "mean_from_the_free_atom_eV": {"r²SCAN": -3.49, "r²SCAN+rVV10": -4.01, "PBEsol": -4.79, "HSE06": -2.56, "DD-PBE0": -2.28}, "r²SCAN_lowest_sites": {"cell 1": {"from_its_crystal_eV": 3.37, "charge_correction_in_that_eV": 0.15, "film's_bonds_changed": {"broken": {"La–O": 44, "Si–O": 2}, "made": {"La–O": 44, "Si–O": 2}}, "neighbours_Å": "O 2.02, O 2.12, La 2.78, La 2.82, Si 3.11", "guest's_Bader_charge_e": -0.39, "cell's_moment_μB": 0, "highest_filled_level": {"over_the_film's_valence_edge_eV": 3.09, "share_on_the_guest": 0.68}, "atoms_within_3.6_Å_of_the_guest_xyz": "O -0.48 1.67 1.02; O 0.45 -1.78 -1.07; La -1.64 -0.88 -2.07; La 2.12 -1.69 0.79; La -1.08 0.34 2.71; O 0.32 0.58 -2.89; Si 0.30 2.08 -2.30; O 1.18 -0.49 2.88; O -1.13 2.62 -1.69; O 1.54 2.60 -1.41; O -1.97 -1.97 2.17; O 0.39 -3.27 1.28"}, "cell 2": {"from_its_crystal_eV": 3.85, "charge_correction_in_that_eV": 0.16, "film's_bonds_changed": {"broken": {"La–O": 2}, "made": {"La–O": 1}}, "neighbours_Å": "O 2.06, O 2.09, La 2.82, La 3.36", "guest's_Bader_charge_e": -0.5, "cell's_moment_μB": 0, "highest_filled_level": {"over_the_film's_valence_edge_eV": 2.77, "share_on_the_guest": 0.7}, "atoms_within_3.6_Å_of_the_guest_xyz": "O 0.00 1.42 -1.49; O 0.00 -1.07 1.80; La -2.17 1.75 -0.42; Si 1.15 -0.48 2.73; La -0.27 -0.27 -2.99; La 1.59 2.69 -0.35; O -2.19 1.17 1.95; O 0.97 1.17 2.85; La -1.21 -2.88 0.82; O 0.86 -3.16 -0.24; La 2.86 -1.72 -0.32; O 3.17 0.59 -1.01; O -0.63 3.34 0.54"}}}, "0": {"mean_from_its_crystal_eV": {"r²SCAN": 2.88, "r²SCAN+rVV10": 2.81, "PBEsol": 3.07}, "mean_from_the_free_atom_eV": {"r²SCAN": -4.22, "r²SCAN+rVV10": -4.76, "PBEsol": -5.31, "HSE06": -3.54, "DD-PBE0": -3.45}, "r²SCAN_lowest_sites": {"cell 1": {"from_its_crystal_eV": 2.58, "film's_bonds_changed": {"broken": {"La–O": 44, "Si–O": 2}, "made": {"La–O": 45, "Si–O": 2}}, "neighbours_Å": "O 1.93, O 2.03, La 2.88, La 2.96", "guest's_Bader_charge_e": -0.0, "cell's_moment_μB": 1.0, "guest's_Hirshfeld_moment_μB": 0.78, "highest_filled_level": {"over_the_film's_valence_edge_eV": 2.34, "share_on_the_guest": 0.58}, "lowest_empty_level": {"over_the_film's_valence_edge_eV": 3.42, "share_on_the_guest": 0.67}, "atoms_within_3.6_Å_of_the_guest_xyz": "O -0.46 1.58 1.00; O 0.42 -1.69 -1.04; La -1.67 -0.87 -2.18; La 2.24 -1.76 0.80; O 0.30 0.60 -2.91; La -1.09 0.40 2.86; O 1.16 -0.51 2.84; Si 0.27 2.11 -2.34; O 1.49 2.59 -1.41; O -1.15 2.63 -1.70; O 0.40 -3.20 1.24; O -1.94 -1.90 2.16"}, "cell 2": {"from_its_crystal_eV": 3.17, "film's_bonds_changed": {"broken": {"La–O": 1}}, "neighbours_Å": "O 1.94, O 2.04, La 3.37", "guest's_Bader_charge_e": -0.09, "cell's_moment_μB": 1.0, "guest's_Hirshfeld_moment_μB": 0.78, "highest_filled_level": {"over_the_film's_valence_edge_eV": 2.08, "share_on_the_guest": 0.65}, "lowest_empty_level": {"over_the_film's_valence_edge_eV": 3.21, "share_on_the_guest": 0.68}, "atoms_within_3.6_Å_of_the_guest_xyz": "O -0.04 1.30 -1.43; O -0.04 -1.07 1.73; Si 1.11 -0.49 2.70; La -2.37 1.80 -0.41; O -2.21 1.10 1.89; O 0.74 -3.06 -0.34; La 1.55 2.74 -0.34; O 0.92 1.16 2.82; La -0.43 -0.20 -3.17; O 3.06 0.58 -1.00; La -1.26 -2.95 0.84; La 2.85 -1.77 -0.35; O -0.71 3.30 0.49; O 2.56 -1.00 2.30"}}}, "+1": {"mean_from_its_crystal_eV": {"r²SCAN": 2.59, "r²SCAN+rVV10": 2.5, "PBEsol": 2.82}, "mean_from_the_free_atom_eV": {"r²SCAN": -4.51, "r²SCAN+rVV10": -5.08, "PBEsol": -5.56, "HSE06": -4.02, "DD-PBE0": -4.04}, "r²SCAN_lowest_sites": {"cell 1": {"from_its_crystal_eV": 2.52, "charge_correction_in_that_eV": 0.09, "film's_bonds_changed": {"broken": {"La–O": 43, "Si–O": 2}, "made": {"La–O": 46, "Si–O": 2}}, "neighbours_Å": "O 1.86, O 1.92", "guest's_Bader_charge_e": 0.34, "cell's_moment_μB": 2.0, "guest's_Hirshfeld_moment_μB": 1.35, "highest_filled_level": {"over_the_film's_valence_edge_eV": 1.26, "share_on_the_guest": 0.72}, "lowest_empty_level": {"over_the_film's_valence_edge_eV": 2.72, "share_on_the_guest": 0.55}, "atoms_within_3.6_Å_of_the_guest_xyz": "O -0.43 1.51 1.00; O 0.33 -1.59 -1.01; O 0.23 0.60 -2.90; La -1.78 -0.90 -2.29; O 1.13 -0.55 2.82; Si 0.23 2.11 -2.33; La -1.12 0.38 2.94; La 2.40 -1.88 0.88; O 1.46 2.58 -1.40; O -1.19 2.62 -1.68; O 0.40 -3.16 1.18; O -1.93 -1.89 2.17"}, "cell 2": {"from_its_crystal_eV": 2.66, "charge_correction_in_that_eV": 0.02, "film's_bonds_changed": {"broken": {"La–O": 16, "Si–O": 1}, "made": {"La–O": 16, "Si–O": 1}}, "neighbours_Å": "O 2.02, O 2.06, O 2.07, O 2.17", "guest's_Bader_charge_e": 0.52, "cell's_moment_μB": 0, "highest_filled_level": {"over_the_film's_valence_edge_eV": 1.8, "share_on_the_guest": 0.67}, "atoms_within_3.6_Å_of_the_guest_xyz": "O 0.66 -1.45 1.25; O 0.12 1.34 1.56; O -0.57 1.48 -1.34; O -0.12 -1.72 -1.32; La -1.71 -2.44 0.34; La 2.55 -1.65 -0.54; Si 1.44 2.07 2.21; Si 0.32 -1.87 2.79; La 1.01 3.18 -0.68; La -0.55 0.30 -3.37; O -3.31 -0.73 0.86; O 2.49 2.32 1.02"}}}, "+2": {"mean_from_its_crystal_eV": {"r²SCAN": 2.52, "r²SCAN+rVV10": 2.41, "PBEsol": 2.88}, "mean_from_the_free_atom_eV": {"r²SCAN": -4.58, "r²SCAN+rVV10": -5.17, "PBEsol": -5.5, "HSE06": -4.22, "DD-PBE0": -4.32}, "r²SCAN_lowest_sites": {"cell 1": {"from_its_crystal_eV": 1.99, "charge_correction_in_that_eV": 0.3, "film's_bonds_changed": {"broken": {"La–O": 43, "Si–O": 2}, "made": {"La–O": 42, "Si–O": 2}}, "neighbours_Å": "O 1.93, O 2.03, O 2.05, O 2.08", "guest's_Bader_charge_e": 0.92, "cell's_moment_μB": 1.0, "guest's_Hirshfeld_moment_μB": 0.7, "highest_filled_level": {"over_the_film's_valence_edge_eV": 2.11, "share_on_the_guest": 0.65}, "lowest_empty_level": {"over_the_film's_valence_edge_eV": 3.02, "share_on_the_guest": 0.62}, "atoms_within_3.6_Å_of_the_guest_xyz": "O 0.13 0.77 -1.76; O 1.88 -0.75 -0.23; O -1.81 0.67 0.70; O 0.05 -1.05 1.79; Si 3.17 0.23 0.12; Si -3.28 0.03 0.44; Si 0.08 -0.42 3.33; O -1.01 -2.86 -1.50; O 2.85 1.85 0.04; O 0.33 1.17 3.25; La -1.07 2.62 2.04; La -0.61 -1.00 -3.29"}, "cell 2": {"from_its_crystal_eV": 3.05, "charge_correction_in_that_eV": 0.28, "film's_bonds_changed": {"broken": {"La–O": 21, "Si–O": 1}, "made": {"La–O": 16, "Si–O": 1}}, "neighbours_Å": "O 1.97, O 1.98, O 1.99, O 2.11", "guest's_Bader_charge_e": 0.94, "cell's_moment_μB": 1.0, "guest's_Hirshfeld_moment_μB": 0.71, "highest_filled_level": {"over_the_film's_valence_edge_eV": 1.26, "share_on_the_guest": 0.66}, "lowest_empty_level": {"over_the_film's_valence_edge_eV": 1.98, "share_on_the_guest": 0.63}, "atoms_within_3.6_Å_of_the_guest_xyz": "O -0.58 1.31 -1.35; O 0.13 1.28 1.51; O 0.69 -1.44 1.18; O -0.18 -1.62 -1.33; La -1.79 -2.55 0.28; La 2.64 -1.69 -0.62; Si 1.45 2.06 2.12; Si 0.31 -1.89 2.71; O -3.26 -0.73 0.78; La 1.01 3.22 -0.79; O 2.47 2.32 0.91"}}}, "+3": {"mean_from_its_crystal_eV": {"r²SCAN": 3.04, "r²SCAN+rVV10": 2.9, "PBEsol": 3.33}, "mean_from_the_free_atom_eV": {"r²SCAN": -4.06, "r²SCAN+rVV10": -4.68, "PBEsol": -5.04, "HSE06": -3.77, "DD-PBE0": -3.94}, "r²SCAN_lowest_sites": {"cell 1": {"from_its_crystal_eV": 2.37, "charge_correction_in_that_eV": 0.82, "film's_bonds_changed": {"broken": {"La–O": 42, "Si–O": 2}, "made": {"La–O": 42, "Si–O": 2}}, "neighbours_Å": "O 1.81, O 2.02, O 2.02, O 2.04", "guest's_Bader_charge_e": 1.3, "cell's_moment_μB": 2.0, "guest's_Hirshfeld_moment_μB": 1.28, "highest_filled_level": {"over_the_film's_valence_edge_eV": 0.55, "share_on_the_guest": 0.48}, "lowest_empty_level": {"over_the_film's_valence_edge_eV": 2.13, "share_on_the_guest": 0.61}, "atoms_within_3.6_Å_of_the_guest_xyz": "O 0.09 0.77 -1.63; O -0.04 -1.08 1.70; O -1.80 0.71 0.58; O 1.85 -0.81 -0.24; O -0.82 -2.57 -1.51; Si 3.19 0.16 -0.01; Si -3.23 -0.07 0.34; O 2.82 1.76 -0.03; Si -0.05 -0.54 3.29; La -1.13 2.68 1.93; O -0.54 0.98 3.39"}, "cell 2": {"from_its_crystal_eV": 3.72, "charge_correction_in_that_eV": 0.57, "film's_bonds_changed": {"broken": {"La–O": 8, "Si–O": 1}, "made": {"La–O": 7, "Si–O": 1}}, "neighbours_Å": "O 1.87, O 2.03, O 2.06, O 2.07, O 2.14", "guest's_Bader_charge_e": 1.35, "cell's_moment_μB": 0, "highest_filled_level": {"over_the_film's_valence_edge_eV": 1.03, "share_on_the_guest": 0.54}, "lowest_empty_level": {"over_the_film's_valence_edge_eV": 2.2, "share_on_the_guest": 0.53}, "atoms_within_3.6_Å_of_the_guest_xyz": "O 0.61 -0.26 -1.74; O 0.23 -1.93 0.56; O 0.73 0.49 1.86; O -1.80 0.17 1.01; O -0.39 2.05 -0.48; La -2.62 1.02 -1.22; La 2.21 1.73 -1.42; O 3.03 0.93 0.65; Si 2.26 1.04 2.07; Si -2.81 -1.11 1.46; Si 1.03 -2.64 1.83; Si -1.20 3.29 0.33; La -1.18 0.97 3.20"}}}}, "doubts": ["Some of these results are doubtful; see the notes after them."], "notes_on_the_results": {"doubts": ["At charge −1 in cell 1, the film ends 0.22 eV lower in r²SCAN once the guest is taken out again, and that gain isn't counted.", "At charge 0 in cell 1, the film ends 0.22 eV lower in r²SCAN once the guest is taken out again, and that gain isn't counted.", "At charge +1 in cell 1, the film ends 0.22 eV lower in r²SCAN once the guest is taken out again, and that gain isn't counted."]}, "run_times": ["the guest's starting places, by geometry alone, 2 runs: 19 s each on 4 vCPUs (Intel Xeon).", "relaxations with a learned potential, and not DFT, 20 runs (111 atoms): 7 to 31 s each on one shared H100.", "relaxations at each charge, in r²SCAN at the searches' cutoff, in our DFT code, 2 runs (111 atoms): 244 to 267 s each on one H100.", "relaxations at each charge, in r²SCAN at the searches' cutoff, in our DFT code, 12 runs (111 atoms): 930 to 4,604 s each on 4 vCPUs (AMD EPYC 9755).", "relaxations of the film with the guest taken out, in r²SCAN at the searches' cutoff, in our DFT code, 9 runs (110 atoms): 142 to 996 s each on 4 vCPUs (AMD EPYC 9755).", "single points in r²SCAN, with the search for lower states, in our DFT code, 9 runs (110 atoms): 75 to 596 s each on 8 vCPUs (AMD EPYC 9755).", "single points in r²SCAN, then r²SCAN+rVV10, then PBEsol, with the search for lower states, in our DFT code, 12 runs (110 to 111 atoms): 94 to 582 s each on 8 vCPUs (AMD EPYC, AMD EPYC 9755, Intel Xeon).", "single points in HSE06, then DD-PBE0, with the search for lower states, in our DFT code, 2 runs (110 atoms): 14 to 22 s each on one H200.", "single points in HSE06, then DD-PBE0, with the search for lower states, in our DFT code, 10 runs (111 atoms): 37 to 52 s each on one H100.", "the free atom in r²SCAN, in our DFT code (1 atoms): 272 s on 8 vCPUs (AMD EPYC).", "the free atom in r²SCAN+rVV10, in our DFT code (1 atoms): 353 s on 8 vCPUs (AMD EPYC).", "the free atom in PBEsol, in our DFT code (1 atoms): 389 s on 8 vCPUs (AMD EPYC).", "the free atom in HSE06, in our DFT code (1 atoms): 138 s on 8 vCPUs (AMD EPYC).", "the free atom in DD-PBE0, in our DFT code (1 atoms): 85 s on 8 vCPUs (AMD EPYC).", "the guest's own crystal, relaxed in r²SCAN, in our DFT code (1 atoms): 13 s on 8 vCPUs (AMD EPYC).", "the guest's own crystal, relaxed in r²SCAN+rVV10, in our DFT code (1 atoms): 15 s on 8 vCPUs (AMD EPYC).", "the guest's own crystal, relaxed in PBEsol, in our DFT code (1 atoms): 10 s on 8 vCPUs (AMD EPYC)."]}